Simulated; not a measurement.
{"formula": "Fe3Ir", "space_group": "Immm", "property": "orbital make-up of the electronic states", "method": {"name": "r²SCAN, with Löwdin's projections of the states", "program": "our DFT code", "known_error": "In our tests on 61 crystals, our DFT code and VASP agreed within 0.05 eV on a centre and 1 point on a share nine times in ten, but another choice of orbitals often changes a share by 10 to 60% of itself, and typically moves a centre by 0.1 eV, or by 0.3 for an early metal's d and 0.7 for a metal's p."}, "notes": ["Our DFT code projects the states on free atoms' orbitals, made orthogonal by Löwdin's method, and our own script averages over energy, so counts and shares are approximate.", "A shell's centre is the mean energy of the middle 80% of its filled states, over all its element's atoms, and its marks are the means around their 10% and 90% points. Its count includes its share of the bonds, so a formally empty shell has one too.", "Energies are from the Fermi level, and states are counted down to −12 eV. A shell may have gaps between its marks, so its centre is a mean and needn't be a level. Weight in a distant band can pull a mark far out, and the centre too.", "Densities of states are of both spins, and are converged to about 5%, except beside narrow peaks and in dips. Those at the Fermi level are averaged over about 0.1 eV, so beside a steep edge they take in its tail.", "The rest of the states lies in shells that aren't named, such as most elements' outer s, or in no orbital, as between the atoms. Most metals' empty p shells aren't projected on, so their neighbours' counts and shares take in part of that weight.", "These states are calculated without spin–orbit coupling, which would split Ir 5d.", "The remaining notes are on the crystal's structure and ground state.", "r²SCAN puts the magnetic metals Cr, Fe and Co too low in energy beside many of their compounds, so one that has been made can seem unstable, most of all where that element is among its competing phases.", "The magnetic orders were compared without spin–orbit coupling, which is strong on Ir, and can change which is lowest.", "r²SCAN can give a metal moments that are too large, or that the real one lacks, and can choose the wrong order."], "structure": {"cell": {"a": 2.918, "b": 4.172, "c": 8.342}, "sites": [["Fe", "2a", 0, 0, 0], ["Fe", "4j", 0.5, 0, 0.2464], ["Ir", "2c", 0.5, 0.5, 0]], "relaxed_in": "r²SCAN", "starting_structure": "a calculated one from the Alexandria database"}, "values": {"filled_shells": {"Fe 3d": {"electrons_per_atom": 6.7, "centre_eV": -2.85, "lower_mark_eV": -5.1, "upper_mark_eV": -0.9}, "Ir 5d": {"electrons_per_atom": 8.1, "centre_eV": -3.43, "lower_mark_eV": -5.6, "upper_mark_eV": -1.1}}, "states_at_the_fermi_level_per_eV_per_atom": 0.38, "mean_states_per_eV_per_atom_in_ranges_from_the_fermi_level": {"−1.5 to 0 eV": 1.1, "−0.3 to 0 eV": 0.43, "0 to 0.3 eV": 0.4, "0 to 1.5 eV": 0.62}, "shares_at_the_fermi_level_percent": {"Fe 3d": 62, "Ir 5d": 22, "the rest": 16}, "states_at_the_fermi_level_per_eV_per_atom_of_its_element": {"Fe 3d": 0.32, "Ir 5d": 0.33}}, "ground_state": {"method": "r²SCAN", "program": "our DFT code", "energy_above_hull_meV_per_atom": 7, "magnetic_order": "ferromagnetic"}, "notes_on_the_results": {"notes": ["Within 1.5 eV of the Fermi level the density of states, per eV and atom and averaged over about 0.1 eV, is highest (1.86) at −1.25 eV. Within 1.5 eV of the Fermi level it is lowest (0.38) at +0.05 eV.", "The remaining notes are on the crystal's structure and ground state.", "The crystal lies 7 meV per atom above another structure of this formula, one built by analogy with a form of Fe₃Co, in space group P4/mmm."]}, "run_times": {"this_property": ["Our DFT code, r²SCAN single point with density of states (4 atoms, 13×13×13 k-mesh, 24×24×24 k-mesh for the density of states, spin-polarised): 46 s on 16 vCPUs (AMD EPYC)."]}}